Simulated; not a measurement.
{"formula": "SrAt2", "space_group": "P-3m1", "property": "one free layer's structure and bands, and the energy to peel it off the crystal", "method": {"name": "r²SCAN+rVV10, with HSE06 for the gap that is marked so", "program": "dft", "known_error": "In our tests its exfoliation energies lay within the wide scatter of measurements for three crystals and 35% under the one measurement for a fourth, the gaps of 11 monolayers were on average a fifth narrower than tunnelling spectra give on a substrate (which itself narrows them), and the ionisation energies of three dichalcogenides were within 0.15 eV of the usual values on a substrate, so that with the narrow gaps their affinities came out 0.4 to 0.6 eV too large, while wide-gap BN's ionisation energy was 1.5 eV too small. Those tests were all without HSE06."}, "notes": ["The layer's other figures leave out spin–orbit coupling.", "The layer was relaxed with about 14 Å of vacuum between its images, keeping its symmetry, and wasn't tested for distortions or unstable vibrations. Its cell is converged to about 0.3% by its stress, with any steps made between relaxations in fixed cells.", "The space group and the ground state are the bulk crystal's, as are the sizes of the errors in the later notes, though their warnings about the method hold for the layer too.", "The remaining notes are on the crystal's structure and ground state.", "Nearly all the compounds of At from which the hull is built are copies of like elements' compounds, so a missing competing phase is likelier than usual.", "Spin–orbit coupling, left out unless a result names it, is strong in At. In our r²SCAN tests it raised four astatides' formation energies by 0.2 eV per At atom, lowered KAtF₄'s by as much, and narrowed the astatides' gaps by up to 0.9 eV.", "The gap in r²SCAN+rVV10 is typically 20 to 30% too narrow, by our tests.", "With spin–orbit coupling a gap in r²SCAN+rVV10 is usually too narrow, so it needn't be nearer the real one than the gap without."], "caution": "Some of these results are doubtful; see the notes after them.", "values": {"exfoliation_energy_meV_per_Å2": 10.5, "exfoliation_energy_meV_per_atom": 70, "layer_band_gap_eV": 4.21, "layer_gap_is_direct": null, "layer_least_direct_gap_eV": 4.23, "layer_least_direct_gap_at": "Γ", "layer_band_gap_hse06_eV": 4.49, "layer_band_gap_with_spin_orbit_eV": 3.32, "layer_ionisation_energy_eV": 6.63, "layer_electron_affinity_eV": 2.42, "layer_magnetic_order": "none", "layer_thickness_between_outermost_nuclei_Å": 3.85, "layer_strain_when_freed_percent": 0.0, "layer_spacing_in_the_crystal_Å": 7.24, "shortest_contact_between_layers_Å": 4.37}, "structure": {"free_layer": {"layer_group_in_its_standard_setting": "p-3m1", "cell": {"a": 4.797, "b": 4.797, "gamma": 120.0}, "columns": ["element", "x", "y", "height_Å"], "atoms": [["Sr", 0.0, 0.0, 0.0], ["At", 0.3333, 0.6667, -1.927], ["At", 0.6667, 0.3333, 1.927]], "relaxed_in": "r²SCAN+rVV10"}, "bulk_crystal": {"cell": {"a": 4.797, "c": 7.236}, "sites": [["Sr", "1a", 0, 0, 0], ["At", "2d", "1/3", "2/3", 0.2663]], "relaxed_in": "r²SCAN+rVV10", "starting_structure": "a guess, made by putting other elements into another crystal's structure, with its cell estimated from like compounds, by learned potentials and a fit to DFT's volumes"}}, "ground_state": {"method": "r²SCAN+rVV10", "program": "dft", "energy_above_hull_meV_per_atom": 0, "magnetic_order": "none"}, "notes_on_the_results": {"notes": ["The layer's gap comes out indirect, with its valence top at Γ and its conduction bottom at M, but by under 0.1 eV, too little for the method to settle.", "In HSE06, by the DFT code, at the same positions and without spin–orbit coupling, the layer's gap is 4.49 eV, direct or nearly so. The crystal's gap in HSE06 is 3.71 eV.", "In the DFT code's r²SCAN+rVV10, the layer's gap is 3.32 eV with spin–orbit coupling and 4.21 eV without.", "The shortest contact between the crystal's layers is At–At, which may be partly a chemical bond, unlike those in the van der Waals crystals of our tests."]}, "run_times": {"this_property": ["r²SCAN+rVV10 single point, 6 runs (3 atoms): from 7 s to 13 s (both of those: 100 k-points) on 4 vCPUs (Intel Xeon), summing to 61 s.", "r²SCAN+rVV10 relaxation in a fixed cell, 2 runs (3 atoms, 25 k-points, cell with vacuum): 18 s (2 steps) and 34 s (3 steps) on 4 vCPUs (Intel Xeon).", "r²SCAN+rVV10 single point with band energies, 4 runs (3 atoms, 25 k-points, cell with vacuum): from 12 s (bands at 20 k-points) to 19 s (bands at 50 k-points) on 4 vCPUs (Intel Xeon), summing to 64 s.", "HSE06 single point with band energies (3 atoms, 36 k-points, bands at 2 k-points, cell with vacuum): 30 s on 16 vCPUs (Intel Xeon).", "HSE06 single point (3 atoms, 36 k-points): 18 s on 16 vCPUs (Intel Xeon).", "r²SCAN+rVV10+SOC single point with band energies (3 atoms, 36 k-points, bands at 9 k-points, cell with vacuum): 54 s on 4 vCPUs (Intel Xeon).", "r²SCAN+rVV10+SOC single point with band energies (3 atoms, 36 k-points, with a search for the band edges over many further k-points, cell with vacuum): 98 s on 16 vCPUs (Intel Xeon).", "Together these used 54 vCPU-minutes."]}}